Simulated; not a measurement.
{"formula": "Al", "space_group": "Fm-3m", "property": "the elastic constants, and the bulk, shear and Young's moduli", "method": {"name": "small strains, starting from the crystal as relaxed in SCAN", "program": "VASP 6.6.1", "run_in": "SCAN", "as_run": ["VASP strained the relaxed crystal, in SCAN."], "in_general": "The cell is strained slightly along each independent direction, its atoms are relaxed, and the elastic constants are read from the stresses, in the ground state's own method and magnetic order. The moduli are Hill's means for a dense polycrystal at 0 K. They say how a perfect crystal gives at first, and nothing of when it yields or breaks. Our DFT code, VASP or ABINIT gives the forces and stresses, and our own scripts fit the constants to them. Outside our DFT code they also relax the atoms, and they correct VASP's stress for its cutoff."}, "notes": ["VASP strained the relaxed crystal, in SCAN."], "structure": {"cell": {"a": 4.004}, "sites": [["Al", "4a", 0, 0, 0]], "relaxed_in": "SCAN", "starting_structure": "a measured one from the Crystallography Open Database"}, "values": {"bulk_modulus_in_GPa": 80, "shear_modulus_in_GPa": 22, "Young's_modulus_in_GPa": 61}, "notes_on_the_results": {"notes": ["Elastic constants in GPa (atoms relaxed under strains of about 2%): C₁₁ = 111, C₁₂ = 65.2, C₄₄ = 21.9.", "A polycrystal, by Hill's mean: bulk modulus 80.4 GPa, shear modulus 22.3 GPa, Young's modulus 61.1 GPa, Poisson's ratio 0.37."]}, "run_times": {"this_calculation": ["The learned potential PET-OMat, finite-difference Hessian to precondition DFT's relaxation, 2 runs (1 atom): 1 s each on 4 vCPUs (Intel Xeon).", "VASP, SCAN relaxation in a fixed cell for the elastic constants, 2 runs (1 atom, 29×29×29 k-mesh, 1 step): 94 s each on 16 vCPUs.", "Together these used 50 vCPU-minutes."]}}